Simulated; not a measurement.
{"formula": "Ti2Pd6Pt", "space_group": "C2/m", "property": "optical response and colour of a metal", "method": {"name": "r²SCAN", "program": "dft", "known_error": "In our tests on 21 metals, its reflectance near 633 nm missed the measured one by 4 percentage points in the median, but by 19 to 28 in copper, TiN and AuAl₂, and in an earlier test by 38 in VN."}, "notes": ["The spectrum is that of independent particles, without local fields or spin–orbit coupling. The free electrons' damping isn't calculated, but taken as 0.1 eV. The transitions between bands are smeared by 0.1 eV, and their lifetimes, which would smooth peaks and dips, are left out.", "A reflectance is a flat surface's at normal incidence, and the colour is that of its mirror reflection in daylight. They and ε are means over polarisations. The film is free-standing and has that mean ε, and the sunlight is AM1.5G. The sphere is far smaller than the wavelength, and a value for a range is a mean over photon energy.", "The lowest plasmon is taken as the first energy at which ε₁ rises through zero with an ε₂ under 2, or under 5 if that zero is sharp. The strongest peak of energy loss can lie far higher. Over 8 eV ε₁ often grazes zero, so the plasmon can be many eV wide, and another zero could have counted. Its energy hasn't been tested against measurement."], "structure": {"cell": {"a": 8.838, "b": 3.91, "c": 8.243, "beta": 109.62}, "sites": [["Ti", "4i", 0.3348, 0, 0.7781], ["Pd", "4i", 0.0016, 0, 0.6682], ["Pd", "4i", 0.3323, 0, 0.4452], ["Pd", "4i", 0.3336, 0, 0.1085], ["Pt", "2a", 0, 0, 0]], "relaxed_in": "r²SCAN", "starting_structure": "a calculated one from the Alexandria database"}, "values": {"unscreened_plasma_energy_of_free_electrons_eV": 3.05, "least_unscreened_plasma_energy_over_polarisations_eV": 2.69, "polarisation_of_plasmon_and_onset": "in the direction in which the crystal conducts best", "lowest_plasmon_eV": 9.08, "interband_onset_eV": null, "reflectance_percent": {"450 nm": 68, "550 nm": 66, "633 nm": 60, "650 nm": 60}, "permittivity_at_633_nm": {"ε1": 12, "ε2": 38}, "interband_ε2": {"0.5 eV": 53, "0.75 eV": 51, "1 eV": 43, "1.25 eV": 36, "1.5 eV": 35, "2 eV": 40, "3 eV": 22, "5 eV": 5.7}, "colour_CIELAB": {"L*": 84, "a*": -2, "b*": -2, "C*": 3}, "sunlight_absorbed_by_an_opaque_piece_percent": 37, "daylight_through_a_10_nm_film_percent": 9, "width_of_hyperbolic_range_eV": 0.0, "absorption_of_a_small_sphere_in_water_um2_per_um3": {"400 to 700 nm": 7.5, "700 to 1350 nm": 3.2}, "mean_interband_ε2_from_800_to_2500_nm": 43}, "ground_state": {"method": "r²SCAN", "program": "dft", "energy_above_hull_meV_per_atom": 63, "magnetic_order": "none"}, "notes_on_the_results": {"notes": ["The free electrons' plasma energy is 3.05 eV (3.4 at 26° from c, 3.1 at 45° from a and 2.7 along b). The plasmon is given for light polarised in the direction in which the crystal conducts best. That polarisation's ε₁ first rises through zero at 0.49 eV, but with an ε₂ of 65 that is too damped to count as a plasmon. The lowest zero that is sharp, or has little loss, is the plasmon at 9.08 eV.", "Up to 8 eV, the mean ε₂ of the transitions between bands has a local peak of 44 at 2.2 eV. For light polarised in the direction in which the crystal conducts best, the ε₂ of the transitions between bands is already over 1 at 0.3 eV, the lowest energy that is looked at, so no onset is given. A clear window, in which it stays under 1 just above the plasmon, is looked for only where the plasmon lies under 5 eV.", "At 633 nm, depending on the polarisation, the reflectance runs from 58 to 62%, a contrast of 4 points.", "The absorption of a small sphere of it in water has no strong, clear peak between 0.5 and 5 eV, but rises to 88 μm² per μm³ by 5 eV. The sphere's plasmon needs ε₁ near −3.5 and a small ε₂.", "From 2.19 eV to 2.34 eV, ε₁ is negative for one polarisation and positive for another. But to count as hyperbolic it has to be larger in size than ε₂ in both, and no such range is 0.05 eV wide. Within that stretch it comes nearest at 2.26 eV, where ε is −5.2 + 43i along b and 5.6 + 46i at 31° from a."]}, "run_times": {"this_property": ["r²SCAN single point with independent-particle optics (9 atoms, 480 k-points, 240-point k-mesh for the optics, 163 bands, k·p interpolation between the k-points): 3.5 min on 4 vCPUs (AMD EPYC)."]}}